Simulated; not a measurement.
{"formula": "Si", "space_group": "P6/mmm", "property": "refractive index and optical absorption", "method": {"name": "r²SCAN by independent particles, moved to HSE06's gap, without excitons, local fields, phonons or spin–orbit coupling", "program": "dft", "known_error": "In our tests on 54 crystals with direct gaps over 1.2 eV, it missed the refractive index measured below the gap by 3% on average, while Abbe numbers were about a quarter too high, and absorption near the edge was often only half the measured."}, "notes": ["The onsets share the error of HSE06's gap. In our tests on 150 semiconductors to which it gave 1 to 4 eV, HSE06 missed the measured gap by 0.3 eV on average, and was up to about 1 eV too narrow in ionic ones.", "Coordinates of k are in the reciprocal axes of the conventional cell.", "The remaining notes are on the crystal's structure and ground state.", "The gap in r²SCAN is typically 20 to 30% too narrow, by our tests."], "caution": "Some of these results are doubtful; see the notes after them.", "structure": {"cell": {"a": 10.179, "c": 10.341}, "sites": [["Si", "4h", "1/3", "2/3", 0.3877], ["Si", "6j", 0.2421, 0, 0], ["Si", "6m", 0.1325, 0.265, 0.5], ["Si", "12n", 0.3805, 0, 0.1867], ["Si", "12o", 0.2094, 0.4188, 0.3121]], "relaxed_in": "r²SCAN", "starting_structure": "a calculated one from the Alexandria database"}, "values": {"refractive_index_at_long_wavelengths": 3.07, "electronic_permittivity": 9.4, "refractive_index_at_589_nm": 3.45, "refractive_index_at_589_nm_by_polarisation": {"across c": 3.47, "along c": 3.42}, "birefringence_at_long_wavelengths": 0.027, "birefringence_at_589_nm": 0.042, "abbe_number": null, "onset_of_direct_absorption_at_1_per_μm_eV": 2.39, "onset_above_band_gap_eV": 0.71, "onset_of_direct_absorption_at_10_per_μm_eV": 3.02, "direct_absorption_at_589_nm_per_μm": 0.052, "efficiency_of_an_ideal_solar_cell_0.5_μm_thick_by_direct_absorption_percent": 10.7}, "measured": ["Measured on Si (Fd-3m): electronic permittivity 11.7 (from n squared).", "Measured on Si (cubic, Fd-3m): electronic permittivity 11.7.", "Measured on Si (Fd-3m): electronic permittivity 11.9 (optical frequency).", "Measured on Si (Fd-3m): refractive index 3.42 (infrared).", "Measured on Si (phase not stated): refractive index 3.418 (single crystal, at 299792 nm, at 1 THz, float-zone, high resistivity).", "Measured on Si (Fd-3m): refractive index 3.49 (average index).", "Measured on Si (Fd-3m): refractive index 3.4 (infrared).", "Measured on Si (Fd-3m): refractive index 3.45 (infrared).", "Measured on Si (Fd-3m): refractive index 3.5 (typical value)."], "ground_state": {"method": "r²SCAN", "program": "dft", "energy_above_hull_meV_per_atom": 111, "magnetic_order": "none"}, "notes_on_the_results": {"notes": ["Every transition is moved up by 0.47 eV, which makes the least direct gap 1.76 eV, as in HSE06. The band gap in HSE06 is 1.68 eV, and without phonons nothing is absorbed between the two.", "The transition across r²SCAN's least direct gap, at a point near k = (0, 0, 0.42), is forbidden or nearly so: its Kane energy 2|p|²/m is under 0.01 eV. The first transition at that point whose mean Kane energy is 1 eV or more lies 1.63 eV higher.", "Direct absorption that is under 1 per μm, but can still matter in a thick piece, begins at the least direct gap of 1.76 eV.", "The polarisations' onsets lie close together: their spread, from where one reaches 1 per μm to where all do, is 0.01 eV.", "Up to 9 eV, the mean ε₂, smoothed by 0.1 eV, has a peak of 27 at 5.0 eV.", "Light of 589 nm lies above the direct gap, so the index there is the real part of a complex one, which we haven't tested and which can change fast with the wavelength. The mean index rises by 0.3851 from 656 to 486 nm, for an Abbe number of 6.4, which doesn't count, since the crystal absorbs at or near those wavelengths.", "Sunlight (AM1.5G) offers 23.0 mA/cm² above the band gap of 1.68 eV, of which a film 500 nm thick on a mirror, with no reflection at its front, absorbs 8.6 by direct transitions. With only the radiative loss of a perfect absorber with that gap, a film's efficiency would be 10.7%.", "The remaining notes are on the crystal's structure and ground state.", "Another structure of this formula, a measured one (COD 4104917) in space group Fd-3m, lies 111 meV per atom below the crystal."]}, "run_times": {"this_property": ["HSE06 single point with band energies (40 atoms, 2×2×2 k-mesh, bands at 3 k-points): 23 s on 32 vCPUs (AMD EPYC).", "r²SCAN single point with independent-particle optics (40 atoms, 3×3×3 k-mesh, 251 bands, k·p interpolation between the k-points): 1.9 min on 4 vCPUs (AMD EPYC).", "r²SCAN single point with independent-particle optics (40 atoms, 3×3×3 k-mesh, 1 k-point for the optics, 58 empty bands): 14 s on 16 vCPUs (AMD EPYC).", "Together these used 23 vCPU-minutes."]}}